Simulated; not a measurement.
{"film": "amorphous Ga–Zn oxide (Ga:Zn = 1:1)", "defect": "an oxygen vacancy", "series": "Oxygen vacancies in amorphous Ga–Zn oxide (Ga:Zn = 1:1), from site to site", "method": "Plane-wave PAW DFT in our DFT code, at the one k-point (¼, ¼, ¼) and at the film's own fixed lattice. r²SCAN found the structures, with the middle of a smooth cutoff at 330 eV in the searches and then at 540 eV. HSE06, DD-PBE0 and HISS are single points at those structures, at 510 eV. DD-PBE0 has 1/ε∞ = 0.306 of exact exchange, by the film's calculated ε∞, and HISS is a double range-separated hybrid. An even number of electrons was relaxed without spin, and then tested for a lower magnetic state in r²SCAN, but in the hybrids only at saddles with a narrow gap. \"HSE06, relaxed\" is no single point, but has each structure converged again in HSE06. At each charge DFT relaxed starting structures about the site, and for a full shell that stayed there a learned potential proposed more. The lowest form at the site was taken, which needn't be the lowest in the cell. Where hops were searched, it then settled, step by step, into any lower minimum that it reaches with its electrons kept, either over less than 0.2 eV or, if that minimum is no hop away, by a way no higher than its lowest hop. Values are for the settled form unless they say otherwise. A vacancy lies at that O site of the perfect film which is left over when all O are matched to those by the least movement, so it can move while trapped electrons stay on some of the same metals. An ionised one often settles at another site, and its main level then includes that move. Annealing, which wasn't done, would let an ionised one find lower sites and the glass close up further about it, and so raise its levels. A formation energy has the Fermi level at the conduction edge, counts O from ½O₂ and H from ½H₂ at rest, and has Kumagai and Oba's correction for a charge's images. A level (q/q′) is the Fermi level at which those charges tie. Levels are counted from the same method's conduction edge in the perfect cell, with its atoms at rest, so a negative one is in the gap and a positive one in the band. That edge is at Γ, from a 2×2×2 mesh. Electrons that spread over more than a quarter of the atoms are the band's, and give no value. Atoms' shares and charges, lengths and harmonic wavenumbers are r²SCAN's. A free energy adds the ideal gas and three modes for each atom that comes or goes, and no other change in the film's vibrations or edges. To see whether the glass itself had relaxed, each full shell's form was undone, with any missing O put back in the best of up to 25 holes. A form one hop away wasn't, and may include such a gain. It's the end of one of the lowest few hops, and others may end lower. In, Ga and Zn count as bonded to O within 2.65, 2.35 and 2.5 Å, and to H within 2.45, 2.2 and 2.25. A bond to O is broken or made if it passes that by 0.15 Å on both sides. Coordinates are in Å from the O, the vacant site, the H or the middle of two H.", "film's_making": "The film is modelled by 8 cubic, periodic and stoichiometric cells of 162 atoms, with no surface and no hydrogen of their own. A learned potential cooled each from a melt, at 10 K/ps from 1,900 to 700 K, at no pressure. r²SCAN relaxed the cells to zero pressure, though a cube keeps a shear stress of about 1 GPa, and aged them: it put a vacancy (neutral, and +2) or a proton at each O, or a hydride beside each metal atom, relaxed, undid that and relaxed again, and kept any form that was over 0.04 eV lower with no O–O or metal–metal bond. A wider search can still find lower ones. A sputtered or ALD film isn't made so, and its structure may differ.", "known_errors": "At 34 sites r²SCAN's search was repeated with twice the effort and another seed. Of their 60 forms, 49 kept their energy within 0.05 eV. Seven came out lower, by up to 0.4 eV (about 30% of r²SCAN's gap), and four higher, by up to 0.75. Forms in five compositions were relaxed again in cells eight times as large, in r²SCAN at the lower cutoff and with no new search. Some bare vacancies then gave their electrons to the band, and fell by 0.4 to 1.5 eV (30% of r²SCAN's gap or more), so the small cell can hold forms that a film wouldn't. They were all three neutral ones whose filled level lay within 0.3 eV of the conduction edge, three of 13 from there to 0.7, and seven of nine at +1 within 0.6, but none of 13 deeper forms. With electrons kept at the defect, 39 levels moved by 0.05 eV (root mean square; 4% of that gap), and 81 formation energies by 0.06, but 20 others, in which more than five atoms move over 0.5 Å, by 0.18 (15%). At the same structures, 16 r²SCAN levels differed in VASP by 0.04 eV, and 40 formation energies by 0.07 (root mean squares; 3 and 5% of the gap). From each method's conduction edge, 29 levels lay on average 0.57 eV higher in r²SCAN than in the RPA with G₀W₀'s edge, and 0.40 higher in HSE06 (19 and 14% of G₀W₀'s gap). DD-PBE0's and HISS's differed from the RPA's by 2 and 5% of it (root mean squares), though their gaps are 17% wider. Where the ionised vacancy barely stays at its site, how far it settles depends on the search. ", "lab_check": "We found no measured thermodynamic level or formation energy of this defect in an amorphous film, so those and their trends with composition are unchecked. In crystalline ZnO, each method makes the vacancy deep, with no stable +1 charge, as is observed. Its filled level's depth there was 32% (1.0 eV) less than its absorption peak's energy in HSE06, which misses our bar of 0.8 eV, and 9 to 11% less in DD-PBE0 and HISS. With no bar set, 53 neutral vacancies' filled levels in amorphous InGaZnO₄ were compared with the mean optical depths of states in two sorts of transistor, which were put down to vacancies only by comparison with DFT. On average HSE06's were 17 and 31% too shallow, DD-PBE0's 36 and 13% too deep, and HISS's within 15%. HSE06's gap of amorphous InGaZnO₄ is 21% under measured ones, and DD-PBE0's and HISS's are 8 to 9% over.", "cell": {"atoms": "Ga36 Zn36 O90", "side_Å": 12.71, "film's_density_g/cm³": 5.17}, "site": "cell 3, site 89 (GaZn3), an O that was chosen at random, apart from its cell's others", "that_O_in_the_perfect_film": {"its_metals_(and_how_many_O_each_has)": "Ga at 1.83 Å (4 O), Zn at 1.97 Å (4 O), Zn at 2.07 Å (4 O), Zn at 2.31 Å (4 O)", "Bader_charge_e": -1.32, "electron's_potential_energy_over_the_mean_at_O_eV": 0.11, "atoms_within_3.5_Å_xyz": "O 0.00 0.00 0.00; Ga -0.94 -1.22 0.99; Zn 0.05 -0.37 -1.94; Zn -0.78 1.84 0.53; Zn 1.81 1.36 0.47; O -1.75 -1.19 -1.99; O 0.77 2.81 -0.26; Ga -2.76 0.01 -0.99; O -2.39 1.69 -0.43; O -1.10 1.42 2.39; O 1.30 -1.94 -1.88; O -0.54 -1.12 2.74; O 1.88 0.66 2.30; O -2.80 -1.04 0.60; O -0.59 -2.99 0.39; O 3.20 0.17 -0.07; O -0.24 1.17 -2.98; Ga 1.18 -3.01 -0.35; Zn 2.83 -0.91 1.58; Ga 0.36 0.51 3.31"}, "cell's_gap_eV": {"r²SCAN": 1.62, "HSE06": 2.84, "DD-PBE0": 4.11, "HISS": 3.76, "HSE06, relaxed": 2.87}, "calculated_static_permittivity_in_the_correction": 10.8, "charges": [{"charge": "+2", "starting_structures": "30, of which 5 went to another place or bonding", "has_settled_at_another_O_site": {"its_metals_(and_how_many_O_each_has)": "Ga at 1.83 Å (5 O), Zn at 1.96 Å (4 O), Zn at 1.98 Å (4 O)", "Bader_charge_e": -1.31, "electron's_potential_energy_over_the_mean_at_O_eV": 0.7}, "from_the_chosen_site_Å": 3.04, "film's_change": {"furthest_move": "O by 2.98 Å", "move_over_0.5_Å": "1 O and 1 Zn", "bonds_broken": "1 Ga–O and 2 Zn–O", "bonds_made": "1 Ga–O and 3 Zn–O"}, "atoms_within_3.5_Å_xyz": "Ga -1.83 -0.23 1.31; Zn 1.27 -1.76 -0.98; O -1.18 1.41 1.94; O 1.33 -0.43 -2.34; O 2.49 -1.31 0.39; Zn 0.52 1.25 -2.59; Ga 2.76 0.44 0.88; O 1.69 0.95 2.26; O -1.81 -0.73 -2.25; O -2.29 -1.85 0.46; O 2.55 1.60 -0.52; O -3.01 0.65 0.13; Ga 0.45 2.27 2.13; Zn -2.45 1.08 -1.74; O -1.09 -1.45 2.65; O 0.16 -3.21 -1.17", "formation_energy_eV": {"r²SCAN": 4.4, "HSE06": 4.78, "DD-PBE0": 5.9, "HISS": 5.82, "HSE06, relaxed": 4.81}, "of_which_the_images'_correction_in_r²SCAN_eV": 0.57, "a_lower_form_one_hop_away": {"hop": "the vacancy moves", "barrier_in_r²SCAN_eV": 0.56, "formation_energy_eV": {"r²SCAN": 3.93, "HSE06": 4.27, "DD-PBE0": 5.41, "HISS": 5.36, "HSE06, relaxed": 4.3}}, "formation_energy_at_the_chosen_site,_before_it_settles_eV": {"r²SCAN": 5.34, "HSE06": 5.71, "DD-PBE0": 6.84, "HISS": 6.89, "HSE06, relaxed": 5.75}}, {"charge": "+1", "starting_structures": "5, of which 1 gave electrons to the conduction band", "trapped_electrons": {"of_the_highest_filled_level": "Ga with 3 O has 39% (and gains 0.56 e), Zn with 3 O has 6% (and gains 0.05 e)", "closest_of_those_metals": "Ga–Zn at 3.19 Å, against 3.09 in the perfect film"}, "film's_change": {"furthest_move": "Zn by 0.77 Å", "move_over_0.5_Å": "2 Zn and 2 O", "bonds_broken": "1 Ga–O", "bonds_made": "2 Zn–O"}, "trapped_electrons'_Kohn–Sham_level_eV": {"r²SCAN": -1.24, "HSE06": -1.93, "DD-PBE0": -3.07, "HISS": -2.58, "HSE06, relaxed": -1.91}, "formation_energy_eV": {"r²SCAN": 4.73, "HSE06": 4.86, "DD-PBE0": 5.46, "HISS": 5.59, "HSE06, relaxed": 4.88}, "of_which_the_images'_correction_in_r²SCAN_eV": 0.14}, {"charge": "0", "starting_structures": "39, of which 2 gave electrons to the conduction band", "trapped_electrons": {"of_the_highest_filled_level": "Ga with 3 O has 20% (and gains 0.75 e), Zn with 3 O has 14% (and gains 0.31 e), Zn with 3 O has 8% (and gains 0.16 e)", "closest_of_those_metals": "Ga–Zn at 2.65 Å, against 3.20 in the perfect film"}, "film's_change": {"furthest_move": "Zn by 0.71 Å", "move_over_0.5_Å": "1 Zn", "bonds_made": "1 Zn–O"}, "atoms_within_3.5_Å_xyz": "Zn -0.07 -0.32 -1.57; Ga -0.86 -1.10 0.84; Zn -0.58 1.61 0.48; O -2.26 1.66 -0.43; O -0.45 -1.12 2.63; O 0.89 2.77 -0.19; O 1.25 -1.88 -1.84; O -1.81 -1.17 -2.01; O -1.05 1.43 2.37; Ga -2.82 0.01 -0.95; Zn 2.32 1.80 0.71; O 1.88 0.71 2.29; O -2.82 -1.04 0.62; O -0.61 -2.99 0.36; O -0.21 1.11 -2.87; O 3.20 0.24 -0.08; Ga 1.16 -3.02 -0.35; Zn 2.78 -0.87 1.52; Ga 0.38 0.52 3.31", "trapped_electrons'_Kohn–Sham_level_eV": {"r²SCAN": -1.44, "HSE06": -2.23, "DD-PBE0": -3.35, "HISS": -2.85, "HSE06, relaxed": -2.18}, "formation_energy_eV": {"r²SCAN": 3.94, "HSE06": 3.76, "DD-PBE0": 3.89, "HISS": 4.26, "HSE06, relaxed": 3.75}, "a_lower_form_one_hop_away": {"hop": "the vacancy moves", "barrier_in_r²SCAN_eV": 1.75, "formation_energy_eV": {"r²SCAN": 3.38, "HSE06": 3.23, "DD-PBE0": 3.36, "HISS": 3.69, "HSE06, relaxed": 3.22}}}], "level_(+2/0)_from_the_conduction_edge_eV": {"r²SCAN": -0.23, "HSE06": -0.51, "DD-PBE0": -1.01, "HISS": -0.78, "HSE06, relaxed": -0.53}, "that_level_with_the_lower_forms_one_hop_away_eV": {"r²SCAN": -0.27, "HSE06": -0.52, "DD-PBE0": -1.03, "HISS": -0.84, "HSE06, relaxed": -0.54}, "stable_charge_at_the_conduction_edge,_before_any_hop": {"r²SCAN": "0", "HSE06": "0", "DD-PBE0": "0", "HISS": "0", "HSE06, relaxed": "0"}, "those_methods_agree_on_it": true, "levels_with_every_charge_at_the_chosen_site_eV": {"(+2/0)": {"r²SCAN": -0.7, "HSE06": -0.98, "DD-PBE0": -1.47, "HISS": -1.31, "HSE06, relaxed": -1.0}, "(+2/+1)": {"r²SCAN": -0.6, "HSE06": -0.86, "DD-PBE0": -1.38, "HISS": -1.3, "HSE06, relaxed": -0.88}, "(+1/0)": {"r²SCAN": -0.79, "HSE06": -1.1, "DD-PBE0": -1.57, "HISS": -1.33, "HSE06, relaxed": -1.13}}, "correlation_energy_U_there,_the_second_electron's_level_less_the_first's_eV": {"r²SCAN": -0.18, "HSE06": -0.25, "DD-PBE0": -0.19, "HISS": -0.03, "HSE06, relaxed": -0.25}, "note_on_the_runs": "A run of rough relaxations has up to four, with the time of all and the steps of the longest.", "run_times": ["rough r²SCAN relaxations of a search, in our DFT code, 33 runs (161 to 162 atoms): 73 to 1,086 s each on 4 vCPUs (AMD EPYC, Intel Xeon).", "relaxations with a learned potential, and not DFT, 2 runs (161 atoms): 6 to 7 s each on one shared H100.", "r²SCAN relaxation and single point, in our DFT code, 5 runs (161 to 162 atoms): 152 to 495 s each on 8 vCPUs (AMD EPYC, Intel Xeon).", "single points in HSE06, DD-PBE0, HISS, with the search for lower states, in our DFT code, 5 runs (161 to 162 atoms): 39 to 98 s each on one H100.", "HSE06 relaxation and single point, in our DFT code, 5 runs (161 to 162 atoms): 19 to 40 s each on one H100.", "the molecule O₂ in each method, in our DFT code (2 atoms): 79 s on one H200.", "r²SCAN force constants by finite differences, in our DFT code (162 atoms): 548 s on 8 vCPUs (Intel Xeon).", "single points in r²SCAN, HSE06, DD-PBE0, HISS, with the search for lower states, in our DFT code (162 atoms): 125 s on one H100.", "single points in HSE06, with the search for lower states, in our DFT code (162 atoms): 37 s on one H100."]}